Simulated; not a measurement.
{"formula": "SiBr2Cl2", "space_group": "C2/c", "property": "spin–orbit splittings at the band edges", "method": {"name": "r²SCAN with spin–orbit coupling", "program": "dft", "known_error": "In our tests on 11 semiconductors with no atom heavier than tellurium, r²SCAN's split-off energies were typically 5% under the measured ones (in Carrier and Wei, arXiv:cond-mat/0403409), while its gaps are usually too narrow, and its spin splittings have had only one test against measurement (Sakano et al., arXiv:1205.3005)."}, "notes": ["The bands, and so the gap, were made self-consistent with spin–orbit coupling, with no atom moved.", "The crystal has an inversion, which with time reversal keeps every level twofold, so no band's spins are split.", "Coordinates of k are in the reciprocal axes of the conventional cell.", "The remaining notes are on the crystal's structure and ground state.", "In a crystal of molecules, the gap in r²SCAN+rVV10 was typically 35 to 45% narrower than by G₀W₀ in our tests."], "caution": "The crystal's structure or ground state is in some doubt; see the notes after the results.", "structure": {"cell": {"a": 11.553, "b": 5.479, "c": 10.792, "beta": 117.02}, "sites": [["Si", "4e", 0, 0.2215, 0.25], ["Br", "8f", 0.1236, 0.0079, 0.9271], ["Cl", "8f", 0.1135, 0.4354, 0.1963]], "relaxed_in": "r²SCAN+rVV10", "starting_structure": "a calculated one, made by putting other elements into a structure from the Materials Project or the Crystallography Open Database and relaxing it with the learned potential PET-OMat"}, "values": {"r²SCAN_gap_without_the_coupling_eV": 5.06, "r²SCAN_gap_with_the_coupling_eV": 5.03, "valence_top_at": "near k = (0.17, 0.48, −0.17)", "conduction_bottom_at": "Γ", "valence_spin_splitting_meV": 0, "valence_spin_splitting_coefficient_α_eV_Å": 0, "conduction_spin_splitting_meV": 0, "conduction_spin_splitting_coefficient_α_eV_Å": 0}, "ground_state": {"method": "r²SCAN+rVV10", "program": "dft", "energy_above_hull_meV_per_atom": 9, "magnetic_order": "none"}, "notes_on_the_results": {"notes": ["Without the coupling, neither edge is a threefold level that lies clear of the other bands, so no split-off energy is given.", "The remaining notes are on the crystal's structure and ground state.", "The crystal's relaxation moved far from the starting structure."]}, "run_times": {"this_property": ["r²SCAN single point, 2 runs (10 atoms): 5 s (30 k-points) and 8 s (128 k-points) on 4 vCPUs.", "r²SCAN single point with band energies, 2 runs (10 atoms, 30 k-points): 6 s (bands at 20 k-points) and 22 s (bands at 77 k-points) on 4 vCPUs.", "r²SCAN+SOC single point with band energies (10 atoms, 30 k-points, with a search for the band edges over many further k-points): 11 s on 16 vCPUs (Intel Xeon).", "Together these used 5.7 vCPU-minutes."]}}